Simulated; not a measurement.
{"reaction": "[GeF(OH)₅]²⁻ + HF ⇌ [GeF₂(OH)₄]²⁻ + H₂O", "what": "Exchange of hydroxide, oxide or water for HF, to give Ge(IV) with 2 × fluoride, at a net charge of −2", "ligand": {"name": "fluoride", "as_a_neutral_molecule": "HF", "SMILES_without_its_movable_protons,_and_with_its_donors_numbered": "[F-:1]"}, "about": "An equilibrium in water at 25 °C and infinite dilution, of the sort that decides what wet etches, cleans and polishes dissolve and keep in solution. A complex here has one central atom, and is given in its lowest form found, with whatever number of bound waters that has. Ions and ligands are crossed to fill series, so many of these species would really precipitate, polymerise or react further, or form too slowly to be seen, and none of that is considered.", "series": ["Exchange of hydroxide, oxide or water for HF, to give M(IV) with 2 × fluoride, at a net charge of −2", "Exchange of hydroxide, oxide or water for L, with a charge of 0, to give Ge(IV) with 2 × L, at a net charge of −2", "Exchange of hydroxide, oxide or water for HF, to give Ge(IV) with n × fluoride, at a net charge of −2", "Exchange of hydroxide, oxide or water for HF, to give Ge(IV) with 2 × fluoride, at a net charge of q"], "method": {"solvent": "There are two models of the water, both inside a continuum. The fuller one gives each solute 12 explicit outer waters, beyond any that are bound to its centre. The other has no outer waters. The continuum has no hydrogen bonds, and hydrates small or highly charged ions too weakly, so without outer waters a reaction that neutralises charge is often too favourable by many powers of ten.", "structures": "The learned potential OrbMol-v2, with a cheap continuum and corrections from DFT, searched the number of bound waters, the donors, the protons' places, the shape and the conformation. The lowest forms were then relaxed in B3LYP-D4 by PySCF, in C-PCM water with SMD's radii, with def2-SVP on H to F, def2-TZVP on heavier atoms (less the main groups' f functions), and diffuse functions on N, chalcogens and halogens. They were ranked by their free energy in ωB97M-V, the main method, less 8 kJ/mol for each bound water, which is our estimate of its gain from outer waters. The lowest was given outer waters, as were any close second and any likely form with one or two more bound waters, which may last only among outer ones. The lowest of those was then taken, by that method and the potential's vibrations, or by DFT's own where those were in doubt. It's used in every method. The model with no outer waters uses the form from which that cluster was begun, which needn't be its own lowest. Except under its clusters, a species is described below as it is with no outer waters.", "outer_waters": "The learned potential searched about 250 arrangements of the outer waters on that form, and B3LYP-D4 relaxed the whole of the likeliest cluster in which the solute keeps its protons and ligands. Its vibrations are from one-sided differences of DFT's forces, less the potential's estimate of their anharmonic error. A solute X has the chemical potential of X(H₂O)₁₂, less that of (H₂O)₁₂ at a twelfth of the liquid's concentration. One minimum so stands for the liquid's many arrangements. Bound waters may come off as it relaxes, which leaves more than 12 outer ones, and those further ones are subtracted at water's own chemical potential. The solute's conformation isn't searched again among the waters, so it may keep an inner hydrogen bond that they would really open. A free ligand, or an ion with only water's ligands, usually has the mean of two or three independent searches. Any CCSD(T) value with outer waters is ωB97M-V's, plus what CCSD(T) changes in the reaction without them, in which each proton is for this counted as H₃O⁺ less H₂O. There is none if a species has another form among the waters.", "free_energies": "All methods share the terms for nuclear motion: a rigid rotor with B3LYP-D4's unscaled harmonic vibrations, from differences of its forces, with Grimme's free-rotor entropy for modes under about 100 cm⁻¹. Small imaginary wavenumbers, which waters' nearly free turns often give, count as real. The terms include the spin's multiplicity and the symmetry number, which for a complex and its clusters is that of its donors on the nearest ideal polyhedron, halved if it's chiral and its ligand isn't. A linear complex has the whole molecule's, if that is larger. Other forms, conformers and orbital degeneracy aren't counted. Solutes are at 1 mol/L, and water is the pure liquid.", "energies": "Final energies are single points by PySCF, in the def2-TZVPD basis with density fitting, in SMD's continuum of water at 25 °C, with SMD18's radii for Br and I and at least 2 Å for each metal. Elements past Kr have def2's scalar-relativistic core potentials, and there is no other relativity, no spin–orbit coupling and no counterpoise correction. The second continuum is C-PCM, with 1.2 times the van der Waals radii (1.32 Å for H, and at least 2.4 Å for metals) and no surface tensions. The values in a vacuum are on the same structures. There most ions with two or more negative charges don't bind their last electrons, which only the basis holds in. CCSD(T) is a composite estimate of its basis limit in a vacuum, with ωB97M-V's solvation energy added: Hartree–Fock in quadruple zeta, MP2's correlation extrapolated from triple and quadruple zeta (both by PySCF), and Psi4's DLPNO-CCSD(T) less its local MP2 in triple zeta, with its normal cut-offs, but for a tight one on pairs and looser ones on triples. The bases are jun-cc-pV(n+d)Z for H, B to F and Al to Cl, cc-pwCVnZ for the d block, and aug-cc-pwCVnZ less its highest diffuse shell for the heavier p block, with core potentials from Cu on. The d block's outer cores and the heavier p block's d shells are correlated, and other cores are frozen. On 14 small reactions of ours, the local approximation was 0.014 eV (0.6% of their mean size) from canonical CCSD(T) on average, and at most 0.04 eV (3%), and bound every complex a little too weakly.", "water": "With outer waters, a water molecule's chemical potential is the step from (H₂O)₁₂ to (H₂O)₁₃, by the means of about 16 searches of each. Without them, it's that of one molecule in the continuum, at 55.34 mol/L.", "properties": "Charges, spins and Wiberg's bond orders are of ωB97M-V's orbitals in SMD, in intrinsic atomic orbitals that are built on the free atoms' Hartree–Fock orbitals. The frontier levels are that calculation's too, where the lowest empty one is often a diffuse state, and the dipole is about the centre of mass.", "tests": "Of 464 species that were searched again with twice the starts, 13 came out over 14 kJ/mol lower with outer waters, which is 2.5 powers of ten in a constant, and 13 as much higher. The largest fall was 25 kJ/mol. Of 925 searches of outer waters on ions that had several, 1 ended over 25 kJ/mol above their middle one, or the lower of two. Such a stray is left out, but wouldn't be noticed in a complex with a ligand, which nearly always has only one. In 189 reactions with no outer waters, ωB97M-V/def2-QZVPPD was 2.9 kJ/mol from the main method on average (4.2% of their free energies' mean size). In 189 reactions with no outer waters, ωB97M-V by Psi4 was 0.9 kJ/mol from the main method on average (1.3% of their free energies' mean size).", "runs": "The runs below include those on rival forms, whose warnings needn't apply to the forms that are used."}, "results": [{"model": "with 12 outer waters", "equation": "[GeF(OH)₅]²⁻ + HF ⇌ [GeF₂(OH)₄]²⁻ + H₂O", "known_error": "We found too few measured constants of this sort to check it. As a rough guide, this is the check of our binding constants. Against 553 binding constants that were measured, or follow from measured constants, ωB97M-V's values with 12 outer waters were 2.5 powers of ten off on average (50% of their mean size), with a mean error of +1.8.", "scatter": "Independent searches of one solute's outer waters scatter by about 6 kJ/mol, which here is a standard deviation of about 1.5 in the value.", "log₁₀ K of exchange": {"ωB97M-V": 6.2, "PBE0-D3(BJ)": 5.8, "r²SCAN-D4": 4.7, "CCSD(T)": 5.6}, "agreement": "The 4 methods agree in sign, and span 1.5, or 24% of ωB97M-V's value. They share the structures and the model of the water, whose errors aren't in that spread."}, {"model": "with no outer waters", "equation": "[GeF(OH)₅]²⁻ + HF ⇌ [GeF₂(OH)₄]²⁻ + H₂O", "known_error": "We found too few measured constants of this sort to check it. As a rough guide, this is the check of our binding constants. Against 553 binding constants that were measured, or follow from measured constants, ωB97M-V's values with no outer waters were 9.3 powers of ten off on average (185% of their mean size), with a mean error of +9.3.", "log₁₀ K of exchange": {"ωB97M-V": 10.9, "PBE0-D3(BJ)": 10.8, "r²SCAN-D4": 11.2, "LC-ωPBE-D3(BJ)": 11.2, "CCSD(T)": 10.4}, "agreement": "The 5 methods agree in sign, and span 0.8, or 7% of ωB97M-V's value. They share the structures and the model of the water, whose errors aren't in that spread.", "in_another_continuum": {"ωB97M-V in C-PCM": 12.0}}], "free_energy's_parts_kJ_per_mol": {"ωB97M-V energy in a vacuum": -71.0, "ωB97M-V SMD solvation": 0.0, "B3LYP-D4 nuclear motion, with spin and symmetry": 8.6, "total with no outer waters": -62.3, "ωB97M-V change to the model with outer waters": 27.2, "total with 12 outer waters": -35.1}, "species": [{"species": "[GeF(OH)₅]²⁻", "spin": "singlet", "coordination_number": 6, "shape": "octahedral", "opposite_each_other": ["F and OH", "OH and OH", "OH and OH"], "bonds_to_the_centre": [{"donor": "F", "B3LYP-D4_lengths_Å": [1.899], "ωB97M-V_bond_orders": [0.44]}, {"donor": "OH", "B3LYP-D4_lengths_Å": [1.898, 1.907, 1.917, 1.919, 1.92], "ωB97M-V_bond_orders": [0.57, 0.56, 0.55, 0.54, 0.55]}], "ωB97M-V_charges_e": {"Ge": 1.68, "F": -0.69, "OH, on average": -0.6}, "most_positive_proton": {"on": "O", "ωB97M-V_charge_e": 0.373, "B3LYP-D4_bond_length_Å": 0.968}, "ωB97M-V_levels_eV": {"highest filled": -9.921, "lowest empty": 0.846}, "ωB97M-V_dipole_D": 5.95, "ωB97M-V_SMD_solvation_energy_kJ_per_mol": -949.1, "CCSD_T1_diagnostic": 0.015, "B3LYP-D4_zero_point_energy_kJ_per_mol": 177.9, "symmetry_number": 4, "searched": {"relaxations by the learned potential": 264, "constitutions ranked by DFT": 6, "forms that DFT began to relax": 6}, "its_clusters_with_outer_waters": [{"hydrogen_bonds_given_to_the_outer_waters": 4, "hydrogen_bonds_taken_from_them": 9, "ωB97M-V_charge_on_them_e": -0.67, "B3LYP-D4_bonds_to_the_centre_Å": {"F": [1.903], "OH": [1.889, 1.902, 1.908, 1.909, 1.919]}, "ωB97M-V_chemical_potential_less_that_with_no_outer_waters_kJ_per_mol": -32.8}]}, {"species": "HF", "spin": "singlet", "most_positive_proton": {"on": "F", "ωB97M-V_charge_e": 0.511, "B3LYP-D4_bond_length_Å": 0.936}, "ωB97M-V_most_negative_donor's_charge_e": -0.51, "ωB97M-V_levels_eV": {"highest filled": -14.327, "lowest empty": 2.126}, "ωB97M-V_dipole_D": 2.17, "ωB97M-V_SMD_solvation_energy_kJ_per_mol": -17.9, "CCSD_T1_diagnostic": 0.01, "B3LYP-D4_zero_point_energy_kJ_per_mol": 23.4, "symmetry_number": 1, "searched": {"relaxations by the learned potential": 88, "constitutions ranked by DFT": 1, "forms that DFT began to relax": 1}, "its_clusters_with_outer_waters": [{"hydrogen_bonds_given_to_the_outer_waters": 1, "hydrogen_bonds_taken_from_them": 2, "ωB97M-V_charge_on_them_e": 0.17, "ωB97M-V_chemical_potential_less_that_with_no_outer_waters_kJ_per_mol": -12.1}, {"hydrogen_bonds_given_to_the_outer_waters": 1, "hydrogen_bonds_taken_from_them": 1, "ωB97M-V_charge_on_them_e": 0.16, "ωB97M-V_chemical_potential_less_that_with_no_outer_waters_kJ_per_mol": -9.1}, {"hydrogen_bonds_given_to_the_outer_waters": 1, "hydrogen_bonds_taken_from_them": 2, "ωB97M-V_charge_on_them_e": 0.17, "ωB97M-V_chemical_potential_less_that_with_no_outer_waters_kJ_per_mol": -8.6}]}, {"species": "[GeF₂(OH)₄]²⁻", "spin": "singlet", "coordination_number": 6, "shape": "octahedral", "opposite_each_other": ["F and OH", "F and OH", "OH and OH"], "bonds_to_the_centre": [{"donor": "F", "B3LYP-D4_lengths_Å": [1.88, 1.893], "ωB97M-V_bond_orders": [0.46, 0.45]}, {"donor": "OH", "B3LYP-D4_lengths_Å": [1.89, 1.901, 1.903, 1.905], "ωB97M-V_bond_orders": [0.58, 0.57, 0.56, 0.56]}], "ωB97M-V_charges_e": {"Ge": 1.72, "F, on average": -0.68, "OH, on average": -0.59}, "most_positive_proton": {"on": "O", "ωB97M-V_charge_e": 0.375, "B3LYP-D4_bond_length_Å": 0.968}, "ωB97M-V_levels_eV": {"highest filled": -9.998, "lowest empty": 0.857}, "ωB97M-V_dipole_D": 5.69, "ωB97M-V_SMD_solvation_energy_kJ_per_mol": -936.2, "CCSD_T1_diagnostic": 0.0147, "B3LYP-D4_zero_point_energy_kJ_per_mol": 149.0, "symmetry_number": 2, "searched": {"relaxations by the learned potential": 264, "constitutions ranked by DFT": 7, "forms that DFT began to relax": 6}, "B3LYP-D4_harmonic_wavenumbers_cm⁻¹": "164 184 187 205 218 249 280 288 297 304 312 315 332 399 416 492 504 534 558 851 859 863 876 3805 3806 3808 3812", "B3LYP-D4_atoms_Å": "Ge 0.000 0.000 0.000; F 0.978 1.348 0.871; F -1.271 1.322 -0.472; O 0.996 0.417 -1.551; O -0.909 -0.253 1.651; O -1.111 -1.246 -0.917; O 1.294 -1.317 0.464; H 0.605 -0.083 -2.282; H -1.647 -0.853 1.474; H -0.683 -2.111 -0.846; H 1.051 -1.653 1.338", "its_clusters_with_outer_waters": [{"hydrogen_bonds_given_to_the_outer_waters": 4, "hydrogen_bonds_taken_from_them": 9, "ωB97M-V_charge_on_them_e": -0.59, "B3LYP-D4_bonds_to_the_centre_Å": {"F": [1.881, 1.895], "OH": [1.874, 1.9, 1.902, 1.905]}, "ωB97M-V_chemical_potential_less_that_with_no_outer_waters_kJ_per_mol": -24.6}], "the_first_cluster's_B3LYP-D4_atoms_Å": "Ge 0.000 0.000 0.000; F 1.187 1.278 0.704; F -0.972 1.417 -0.800; O 1.086 -0.063 -1.526; O -1.015 0.278 1.588; O -1.307 -1.177 -0.723; O 0.998 -1.398 0.811; H 0.531 -0.276 -2.294; H -1.936 0.001 1.435; H -1.057 -2.095 -0.512; H 0.798 -1.438 1.765; O 0.106 -3.766 -0.224; H 0.459 -3.772 -1.140; H 0.532 -2.978 0.195; O -3.556 2.062 -0.389; H -3.574 2.626 0.416; H -2.601 1.880 -0.545; O -3.400 6.317 1.318; H -3.426 5.367 1.582; H -3.056 6.778 2.097; O -1.110 2.675 2.735; H -1.044 1.773 2.305; H -1.011 2.512 3.685; O -3.495 3.623 1.940; H -2.634 3.282 2.311; H -4.173 3.374 2.586; O 3.886 0.939 0.726; H 3.957 -0.037 0.738; H 2.916 1.092 0.704; O -3.686 -0.610 0.488; H -2.896 -0.911 -0.028; H -3.795 0.324 0.201; O -0.852 -1.540 -3.408; H -1.140 -1.399 -2.472; H -0.191 -2.259 -3.334; O 3.609 -1.878 0.623; H 3.852 -2.546 1.281; H 2.625 -1.729 0.731; O 3.070 -1.767 -2.112; H 2.372 -1.096 -1.874; H 3.445 -2.000 -1.237; O 1.134 -3.506 -2.842; H 1.456 -4.235 -3.392; H 1.931 -2.951 -2.623; O 0.068 -1.099 3.613; H -0.440 -0.561 2.947; H -0.517 -1.838 3.835"}], "run_times": ["a search by a learned potential (OrbMol-v2, with a cheap continuum), with single points by B3LYP-D4 in C-PCM water in PySCF, 4 runs (2 to 12 atoms): 18 to 82 s each on 8 vCPUs (AMD EPYC).", "relaxation of the likeliest forms by B3LYP-D4 in C-PCM water, in PySCF, 2 runs (11 to 12 atoms): 160 to 178 s each on 8 vCPUs (AMD EPYC).", "a search by a learned potential (OrbMol-v2, with a cheap continuum), with single points and forces by B3LYP-D4 in C-PCM water in PySCF, 2 runs (11 to 12 atoms): 69 to 72 s each on 8 vCPUs (AMD EPYC, Intel Xeon).", "relaxation of the likeliest forms by B3LYP-D4 in C-PCM water, in PySCF, 2 runs (2 to 3 atoms): 16 to 17 s each on 4 vCPUs (AMD EPYC).", "vibrations by B3LYP-D4 in C-PCM water, in PySCF, 4 runs (2 to 12 atoms): 5 to 261 s each on 4 vCPUs (AMD EPYC, Intel Xeon).", "def2-TZVPD single points in PySCF, in four functionals in SMD water, and in ωB97M-V also in C-PCM and a vacuum, 10 runs (2 to 12 atoms): 9 to 238 s each on 4 vCPUs (AMD EPYC, Intel Xeon).", "a search of outer waters by a learned potential (OrbMol-v2, with a cheap continuum), 5 runs (38 to 48 atoms): 374 to 880 s each on 32 vCPUs (AMD EPYC, Intel Xeon).", "relaxation with outer waters by B3LYP-D4 in C-PCM water, in PySCF, 5 runs (38 to 48 atoms): 313 to 933 s each on 16 vCPUs (AMD EPYC, Intel Xeon).", "vibrations with outer waters by B3LYP-D4 in C-PCM water, in PySCF, 7 runs (38 to 48 atoms): 856 to 1,378 s each on 32 vCPUs (AMD EPYC, Intel Xeon).", "def2-TZVPD single points in PySCF, in three functionals in SMD water, 2 runs (47 to 48 atoms): 794 to 1,014 s each on 16 vCPUs (Intel Xeon).", "def2-TZVPD single points in PySCF, in three functionals in SMD water, 3 runs (38 atoms): 551 to 857 s each on 8 vCPUs (AMD EPYC, Intel Xeon)."]}